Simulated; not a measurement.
{"formula": "Zn2Sn3O8", "space_group": "C2/m", "property": "electric field gradients and quadrupole couplings", "method": {"name": "r²SCAN", "program": "dft", "known_error": "In our tests on 74 crystals, 83 quadrupole couplings of various elements lay typically 10% from the measured ones, and within 25% four times in five, though small ones can be far off."}, "notes": ["The gradients are for atoms at rest. Vzz is the tensor's principal value of largest size. A coupling is the size of eQVzz/h, for the isotope's tabulated quadrupole moment Q (Stone, IAEA, INDC(NDS)-0833, 2021). A site's number counts its element's sites in the structure's order.", "Spin–orbit coupling is left out, which can move the gradients at and beside Sn. In our tests it moved some heavy elements' by next to nothing, and Bi's in Bi₂Se₃ by over half.", "The remaining notes are on the crystal's structure and ground state.", "The gap of an oxide of Zn, Cd, In or tetravalent Sn in r²SCAN is often half the real one."], "caution": "Some of these results are doubtful; see the notes after them.", "values": {"sites": {"Zn": {"Vzz_1e21_V_per_m2": 2.31, "asymmetry": 0.45, "Vzz_axis": "at 81° to its shortest bond (to O)", "isotope": "67Zn", "quadrupole_coupling_size_MHz": 6.83, "highest_NQR_line_MHz": 1.97}, "Sn1": {"Vzz_1e21_V_per_m2": 13.9, "asymmetry": 0.36}, "Sn2": {"Vzz_1e21_V_per_m2": -9.07, "asymmetry": 0.84}, "O1": {"Vzz_1e21_V_per_m2": -0.53, "asymmetry": 0.8, "isotope": "17O", "quadrupole_coupling_size_MHz": 0.329, "highest_NQR_line_MHz": 0.09}, "O2": {"Vzz_1e21_V_per_m2": -8.99, "asymmetry": 0.02, "isotope": "17O", "quadrupole_coupling_size_MHz": 5.56, "highest_NQR_line_MHz": 1.67}, "O3": {"Vzz_1e21_V_per_m2": -9.6, "asymmetry": 0.04, "isotope": "17O", "quadrupole_coupling_size_MHz": 5.94, "highest_NQR_line_MHz": 1.78}}}, "structure": {"cell": {"a": 10.149, "b": 6.315, "c": 5.4, "beta": 111.95}, "sites": [["Zn", "4i", 0.3298, 0, 0.8698], ["Sn", "2a", 0, 0, 0], ["Sn", "4h", 0, 0.262, 0.5], ["O", "4i", 0.115, 0, 0.7416], ["O", "4i", 0.3823, 0, 0.2626], ["O", "8j", 0.1106, 0.2366, 0.2538]], "relaxed_in": "r²SCAN", "starting_structure": "a calculated one from the Alexandria database"}, "ground_state": {"method": "r²SCAN", "program": "dft", "energy_above_hull_meV_per_atom": 84, "magnetic_order": "none"}, "notes_on_the_results": {"notes": ["Where the asymmetry is near 1, Vzz's sign and axis say little."]}, "run_times": {"this_property": ["r²SCAN single point with electric field gradients (13 atoms, 252 k-points): 15 s on 4 vCPUs (AMD EPYC)."]}}